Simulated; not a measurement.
{"material": "amorphous Sb₁₇Se₈₃", "family": "infrared chalcogenide glasses", "design": {"base": "Se", "second": "Sb", "second_percent": 17, "third": null, "third_percent": 0, "fourth": null, "fourth_percent": 0}, "nominal_atomic_percent": {"Sb": 17.0, "Se": 83.0}, "method": "One cell of this glass. A learned potential (a NEP) made a melt of about 100 atoms at 1400 K. The DFT code then cooled it on r²SCAN+rVV10's own forces, from 1200 to 300 K at 14 K/ps under 0.3 GPa, at Γ, with large-core PAW datasets, a cutoff of 300 eV, a smearing of 0.15 eV, steps of 10 fs and a loose convergence of the electrons. It then relaxed the atoms and the volume at 0 K, with its usual datasets. One cell's values scatter about the glass's. The load was chosen to bring six trial glasses near their measured densities when a learned potential cooled them. So fast a quench leaves more disorder than a real glass has, and the composition may really crystallise or unmix. The DFT code calculated the cells in r²SCAN+rVV10 at Γ, without spin. A cell counts as relaxed if no force is over 0.15 eV/Å. A learned potential proposes how the ions follow a strain or a field, and directions in which it slides are pinned. That can leave one cell's modulus a fifth too high. The moduli are Voigt's averages, an upper bound. Neighbours are counted within 0.4 Å of the sum of their covalent radii but not across four-membered rings, and their means are over the atoms. The mean bond length averages each kind of bond's median. The formation energy is from the elements' crystals, in the same build and at the same cutoff but on their own k-meshes, with no correction. The electrons' responses are plain r²SCAN's. ε∞ and the Born charges are by perturbation theory, on a shifted 2×2×2 mesh. The spectrum is the DFT code's, of independent electrons on a 2×2×2 mesh, with the empty bands raised by HSE06's shift. Tauc's line is fitted where α is 100,000 to 400,000 per cm. The index is at 1550 nm, from that spectrum alone. The index leaves out the defects' absorption, below the Tauc gap or under 0.25 eV in r²SCAN. From that cut up to the foot of the range of Tauc's fit, or to 0.2 eV above the cut if that is higher, ε₂ is capped by a curve of Tauc's form, (1 − cut/E)², which is scaled to meet the spectrum there, so that ε₂ falls to zero with no step. That shape is a choice. The cut, and the share of ε₂ that the cap keeps, are the whole glass's. A nearly gapless cell's index can be a fifth from the others'. In plain r²SCAN this cell's gap is 0.72 eV at Γ, but 0.58 eV on the spectrum's mesh, so a gap at Γ overstates its band gap.", "check_against_measurements": "None of these values has been checked against measurements.", "atoms_in_the_cell": {"Sb": 18, "Se": 85}, "density_g_per_cm3": 4.523, "youngs_modulus_gpa": null, "mean_coordination": 2.194, "mean_bond_length_angstrom": 2.485, "formation_energy_ev_per_atom": -0.023, "static_dielectric_constant": 10.949, "refractive_index": 2.774, "tauc_gap_ev": 1.437, "bulk_modulus_gpa": null, "shear_modulus_gpa": null, "electronic_dielectric_constant": 7.993, "hse06_gap_between_levels_at_gamma_ev": 1.083, "failures": [], "structure_relaxed_by_dft": {"cubic_cell_side_angstrom": 14.841, "positions_angstrom": {"Sb": [[4.502, 9.62, 14.8], [10.673, 2.46, 10.766], [0.655, 9.575, 14.623], [1.664, 12.734, 7.713], [8.249, 3.153, 14.32], [4.381, 6.498, 8.666], [11.216, 2.086, 1.695], [6.746, 14.717, 1.162], [13.478, 6.31, 4.366], [9.834, 3.886, 4.757], [1.759, 1.283, 9.375], [5.824, 3.412, 10.411], [6.39, 9.504, 4.285], [6.095, 7.979, 11.544], [8.346, 10.882, 14.319], [2.583, 9.458, 3.529], [13.596, 13.791, 2.493], [1.703, 4.848, 6.395]], "Se": [[13.815, 6.461, 13.806], [2.143, 8.041, 1.367], [6.845, 6.363, 9.639], [0.768, 12.756, 1.189], [3.637, 7.684, 10.944], [2.224, 4.568, 14.229], [14.016, 3.4, 11.798], [0.926, 13.962, 10.616], [7.094, 8.89, 1.749], [10.568, 13.418, 1.333], [2.291, 2.241, 14.447], [6.239, 4.851, 3.074], [9.102, 11.237, 6.916], [6.025, 14.491, 11.693], [4.455, 14.333, 2.416], [3.724, 1.634, 3.04], [1.421, 12.885, 4.524], [8.8, 11.954, 1.87], [4.326, 10.93, 2.247], [3.351, 9.607, 8.323], [10.558, 3.684, 7.264], [9.851, 8.727, 10.242], [13.064, 12.938, 13.167], [6.991, 2.912, 8.024], [10.28, 7.684, 12.328], [6.436, 0.2, 5.934], [1.208, 6.536, 8.461], [11.718, 2.16, 4.217], [13.432, 0.987, 0.949], [11.852, 9.607, 2.63], [0.391, 13.528, 13.807], [8.477, 0.664, 4.846], [12.625, 12.196, 5.555], [9.519, 9.583, 5.251], [8.597, 0.079, 8.747], [12.197, 4.476, 1.133], [14.082, 3.97, 6.219], [12.45, 6.755, 8.222], [7.256, 5.404, 13.416], [13.084, 10.685, 12.458], [2.876, 0.177, 7.36], [3.537, 4.165, 9.496], [5.93, 11.716, 13.996], [4.351, 7.93, 4.693], [5.962, 2.06, 14.773], [6.116, 12.89, 5.091], [3.496, 11.193, 6.595], [0.874, 7.605, 12.948], [6.302, 10.146, 10.122], [14.087, 4.566, 2.445], [13.805, 8.342, 2.69], [10.258, 5.866, 8.018], [6.789, 11.504, 6.938], [9.695, 14.654, 14.347], [9.393, 12.837, 12.859], [13.884, 3.632, 8.611], [13.024, 5.523, 11.826], [4.415, 1.215, 10.999], [2.535, 12.327, 10.125], [6.396, 4.793, 6.732], [2.619, 10.824, 13.504], [14.043, 1.298, 8.658], [5.185, 3.788, 4.894], [13.03, 8.059, 6.409], [4.582, 6.163, 2.035], [0.159, 14.814, 4.491], [8.546, 10.629, 10.684], [8.466, 1.895, 12.028], [13.815, 10.453, 10.233], [10.655, 0.008, 9.89], [7.709, 1.665, 2.855], [14.581, 11.096, 5.103], [10.687, 8.529, 0.878], [6.91, 13.561, 9.767], [12.349, 1.98, 12.693], [10.861, 6.18, 4.258], [1.173, 8.723, 7.655], [1.381, 6.378, 4.412], [4.396, 5.388, 14.628], [1.723, 1.776, 1.828], [7.924, 7.899, 5.621], [11.9, 11.074, 8.997], [8.895, 7.377, 1.802], [9.35, 5.552, 12.203], [12.524, 12.989, 7.78]]}}, "notes_on_the_results": {"why_null": "Values of youngs_modulus_gpa, bulk_modulus_gpa and shear_modulus_gpa that aren't known to be sound are left out."}, "run_times": ["melt and quench on a learned NEP in LAMMPS, and an anneal on PET-MAD-S 1.6, of which only 4 hot melts are used here, 6 runs (97 to 104 atoms): 671 to 757 s each on 4 vCPUs (Intel Xeon).", "r²SCAN+rVV10 dynamics in the DFT code, for one of a quench's four stages, 16 runs (97 to 104 atoms): 3,116 to 11,450 s each on 16 vCPUs (Intel Xeon).", "r²SCAN+rVV10 relaxation, 4 runs (97 to 104 atoms): 178 to 486 s each on 8 vCPUs (AMD EPYC, Intel Xeon).", "r²SCAN+rVV10 elastic constants in the DFT code, with the ions' moves proposed by the learned potential PET-MAD-S 1.6, 4 runs (97 to 104 atoms): 193 to 706 s each on 16 vCPUs (Intel Xeon).", "r²SCAN optical spectrum and HSE06 levels in the DFT code, 4 runs (97 to 104 atoms): 183 to 299 s each on 16 vCPUs (Intel Xeon).", "r²SCAN response to a field in the DFT code, 4 runs (97 to 104 atoms): 494 to 2,886 s each on 16 vCPUs (AMD EPYC, Intel Xeon).", "r²SCAN+rVV10 force constants in the DFT code, along moves proposed by the learned potential PET-MAD-S 1.6, 4 runs (97 to 104 atoms): 146 to 297 s each on 16 vCPUs (AMD EPYC, Intel Xeon)."]}